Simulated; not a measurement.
{"material": "monolayer arsenene on Ir(111)", "family": "contacts to monolayer semiconductors", "design": {"channel": "arsenene", "contact": "Ir", "face": null}, "system": "monolayer arsenene on Ir(111)", "channel": "arsenene", "contact": "Ir", "contact_structure": "fcc", "contact_face": "(111)", "method": "One unstrained sheet on a slab of the contact, relaxed in r²SCAN+rVV10 by our DFT code, with 0.1 eV of Gaussian smearing, from a structure that the learned potential PET-MAD had chosen and relaxed. The free sheet's HSE06 band edges, with spin–orbit shifts from r²SCAN in VASP, are placed by the electrostatic potential at the sheet's innermost atoms. The values are the cells' weighted mean.", "check_against_measurements": {"summary": "Against published spectra of 18 monolayers on clean conductors (such as those of Bruix et al.), hole barriers were 0.20 eV off (root mean square, and 0.64 at worst), and the change from one channel to another 0.13 eV off, while three monolayer transistors' electron barriers (Xing et al. and Liu et al.) were 0.16 to 0.63 eV under the calculated ones. The change from one contact to another is much less sure: in those spectra it was 0.23 eV off, no better than predicting no change (0.20), and in devices, mostly of thicker flakes that were calculated as one sheet, it was 0.34 eV off against 0.42, a gain that rests on one laboratory's series, with only 5 of 14 large calculated changes measured at half their size or more. One more measured contact gave no result, as its relaxation didn't settle. A later comparison, with one spectrum each of MoSSe, WSSe, PtTe₂, phosphorene, arsenene and PbI₂ (such as that of Sakano et al.), was worse: their hole barriers were 0.38 eV off (0.73 for phosphorene), and a change of channel 0.41 eV, against 0.73 for predicting none. Beyond those, only the dichalcogenides of Mo and W, PtSe₂, InSe and GaSe were compared. The other properties, the metallic compounds and most of the other contacts weren't.", "properties": {"electron barrier": {"bar": "missed, with an error of 0.23 eV in a change of contact in spectra, against 0.20 for predicting no change, though it met the bar in devices and, over all the spectra, for a change of channel", "least_change_taken_as_resolved": "0.45 eV"}, "hole barrier": {"bar": "missed, with an error of 0.23 eV in a change of contact in spectra, against 0.20 for predicting no change, though it met the bar in devices and, over all the spectra, for a change of channel", "least_change_taken_as_resolved": "0.45 eV"}}, "failed": {"a barrier's change between two contacts, against spectra": "an error in a change of 0.23 eV, against a bar of 0.40 and 0.20 for predicting no change, though it beat that against devices"}}, "limits": "This is an ideal, clean and static contact to an undoped sheet, unlike a metal that is evaporated straight onto one. The free sheet's edges are moved rigidly, which leaves out the contact's screening of the gap and the mixing of their states. Barriers read from transistors can be far lower. Only pure Fe, Co and Ni have spin, and no charge density wave is looked for, though a contact's free top layer can relax into one. The sheet can shift one thin slab's work function by up to about 0.3 eV.", "caution": "Some of these results are doubtful; see the notes after them.", "definitions": "The electron barrier is the sheet's conduction edge less the Fermi level, and the hole barrier the Fermi level less its valence edge. The spacing is between the two facing planes of atoms. The work of separation parts the two without letting either relax.", "free_sheet": {"structure": "buckled honeycomb", "lattice_A": [3.559, 3.559], "ionisation_energy_eV": 5.683, "electron_affinity_eV": 3.578}, "values": {"electron_barrier_eV": 0.917, "hole_barrier_eV": 1.188, "work_function_of_slab_underside_eV": 5.622, "vacuum_level_change_on_adding_sheet_eV": -0.921, "rigid_work_of_separation_J_per_m2": 2.078, "spacing_between_outer_planes_A": 2.229}, "cells": [{"contact_thickness": "4 planes", "contact_strains": [0.0029, 0.0029], "area_A2": 76.8, "weight": 0.5, "values": {"electron_barrier_eV": 0.912, "hole_barrier_eV": 1.193, "work_function_of_slab_underside_eV": 5.597, "vacuum_level_change_on_adding_sheet_eV": -0.903, "rigid_work_of_separation_J_per_m2": 2.039, "spacing_between_outer_planes_A": 2.225}, "largest_force_eV_per_A": 0.014, "structure_from_learned_potential": {"cell_A": [[-1.78, 9.248, 0.0], [-7.119, -6.165, 0.0], [0.0, 0.0, 24.467]], "symbols": ["As", "As", "As", "As", "As", "As", "As", "As", "As", "As", "As", "As", "As", "As", "Ir", "Ir", "Ir", "Ir", "Ir", "Ir", "Ir", "Ir", "Ir", "Ir", "Ir", "Ir", "Ir", "Ir", "Ir", "Ir", "Ir", "Ir", "Ir", "Ir", "Ir", "Ir", "Ir", "Ir", "Ir", "Ir", "Ir", "Ir", "Ir", "Ir", "Ir", "Ir", "Ir", "Ir", "Ir", "Ir", "Ir", "Ir", "Ir", "Ir", "Ir", "Ir", "Ir", "Ir", "Ir", "Ir", "Ir", "Ir"], "positions_A": [[-5.853, -2.91, 15.901], [-4.047, -1.778, 17.133], [-7.498, 0.447, 15.943], [-5.7, 1.343, 17.333], [-4.029, 0.28, 15.669], [-2.289, 1.297, 17.18], [-5.888, 3.42, 16.019], [-4.004, 4.45, 17.166], [-0.407, 0.26, 16.001], [1.273, 1.31, 17.467], [-2.278, 3.336, 15.664], [-0.525, 4.425, 17.087], [-3.997, 6.477, 15.734], [-2.247, 7.471, 17.324], [-0.015, 0.026, 13.668], [-0.892, 4.636, 13.507], [-1.764, 2.072, 13.542], [-2.671, -0.5, 13.553], [-3.55, -3.092, 13.553], [-2.69, 6.676, 13.576], [-3.55, 4.098, 13.537], [-4.454, 1.545, 13.559], [-5.343, -1.012, 13.545], [-6.206, -3.566, 13.625], [-6.216, 3.582, 13.677], [-7.153, 1.013, 13.646], [-7.415, 2.569, 11.346], [-6.526, -2.055, 11.346], [-0.297, 1.541, 11.346], [-1.186, -1.028, 11.346], [-3.856, 5.651, 11.346], [-1.186, 6.165, 11.346], [-2.076, 3.596, 11.346], [-2.966, 1.028, 11.346], [-3.856, -1.541, 11.346], [-4.746, -4.11, 11.346], [-4.746, 3.082, 11.346], [-5.636, 0.514, 11.346], [-5.932, 2.055, 9.168], [-5.042, -2.569, 9.168], [-5.932, -5.138, 9.168], [-1.483, 7.706, 9.168], [-2.373, 5.138, 9.168], [-6.822, -0.514, 9.168], [-0.593, 3.082, 9.168], [-1.483, 0.514, 9.168], [-2.373, -2.055, 9.168], [-5.042, 4.624, 9.168], [-3.263, 2.569, 9.168], [-4.153, 0.0, 9.168], [-4.449, 1.541, 7.0], [-5.339, 6.165, 7.0], [-6.229, 3.596, 7.0], [-7.119, 1.028, 7.0], [-8.009, -1.541, 7.0], [-5.339, -1.028, 7.0], [-6.229, -3.596, 7.0], [-7.119, -6.165, 7.0], [-2.67, 6.679, 7.0], [-3.559, 4.11, 7.0], [-1.78, 2.055, 7.0], [-2.67, -0.514, 7.0]]}, "structure_after_dft": {"cell_A": [[-1.78, 9.248, 0.0], [-7.119, -6.165, 0.0], [0.0, 0.0, 24.467]], "symbols": ["As", "As", "As", "As", "As", "As", "As", "As", "As", "As", "As", "As", "As", "As", "Ir", "Ir", "Ir", "Ir", "Ir", "Ir", "Ir", "Ir", "Ir", "Ir", "Ir", "Ir", "Ir", "Ir", "Ir", "Ir", "Ir", "Ir", "Ir", "Ir", "Ir", "Ir", "Ir", "Ir", "Ir", "Ir", "Ir", "Ir", "Ir", "Ir", "Ir", "Ir", "Ir", "Ir", "Ir", "Ir", "Ir", "Ir", "Ir", "Ir", "Ir", "Ir", "Ir", "Ir", "Ir", "Ir", "Ir", "Ir"], "positions_A": [[-5.608, -2.528, 15.697], [-3.858, -1.545, 17.214], [-7.384, 0.6, 15.989], [-5.587, 1.519, 17.338], [-3.836, 0.462, 15.694], [-2.112, 1.545, 17.102], [-5.732, 3.579, 15.99], [-3.837, 4.646, 17.102], [-0.24, 0.438, 15.99], [1.471, 1.592, 17.34], [-2.079, 3.593, 15.566], [-0.29, 4.59, 17.102], [-3.913, 6.68, 15.694], [-2.121, 7.669, 17.338], [-0.003, 0.027, 13.617], [-0.902, 4.632, 13.548], [-1.767, 2.059, 13.547], [-2.674, -0.497, 13.592], [-3.542, -3.088, 13.592], [-2.68, 6.682, 13.554], [-3.563, 4.096, 13.547], [-4.449, 1.53, 13.553], [-5.353, -1.04, 13.592], [-6.221, -3.59, 13.554], [-6.205, 3.584, 13.617], [-7.143, 1.011, 13.617], [-7.415, 2.569, 11.367], [-6.526, -2.055, 11.367], [-0.297, 1.541, 11.367], [-1.186, -1.028, 11.367], [-3.856, 5.651, 11.367], [-1.186, 6.165, 11.367], [-2.076, 3.596, 11.367], [-2.966, 1.028, 11.367], [-3.856, -1.541, 11.367], [-4.746, -4.11, 11.367], [-4.746, 3.082, 11.367], [-5.636, 0.514, 11.367], [-5.932, 2.055, 9.184], [-5.042, -2.569, 9.184], [-5.932, -5.138, 9.184], [-1.483, 7.706, 9.184], [-2.373, 5.138, 9.184], [-6.822, -0.514, 9.184], [-0.593, 3.082, 9.184], [-1.483, 0.514, 9.184], [-2.373, -2.055, 9.184], [-5.042, 4.624, 9.184], [-3.263, 2.569, 9.184], [-4.153, 0.0, 9.184], [-4.449, 1.541, 7.017], [-5.339, 6.165, 7.017], [-6.229, 3.596, 7.017], [-7.119, 1.028, 7.017], [-8.009, -1.541, 7.017], [-5.339, -1.028, 7.017], [-6.229, -3.596, 7.017], [-7.119, -6.165, 7.017], [-2.67, 6.679, 7.017], [-3.559, 4.11, 7.017], [-1.78, 2.055, 7.017], [-2.67, -0.514, 7.017]]}}, {"contact_thickness": "5 planes", "contact_strains": [0.0029, 0.0029], "area_A2": 76.8, "weight": 0.5, "values": {"electron_barrier_eV": 0.922, "hole_barrier_eV": 1.183, "work_function_of_slab_underside_eV": 5.648, "vacuum_level_change_on_adding_sheet_eV": -0.939, "rigid_work_of_separation_J_per_m2": 2.116, "spacing_between_outer_planes_A": 2.232}, "largest_force_eV_per_A": 0.027, "structure_from_learned_potential": {"cell_A": [[-1.78, 9.248, 0.0], [-7.119, -6.165, 0.0], [0.0, 0.0, 26.698]], "symbols": ["As", "As", "As", "As", "As", "As", "As", "As", "As", "As", "As", "As", "As", "As", "Ir", "Ir", "Ir", "Ir", "Ir", "Ir", "Ir", "Ir", "Ir", "Ir", "Ir", "Ir", "Ir", "Ir", "Ir", "Ir", "Ir", "Ir", "Ir", "Ir", "Ir", "Ir", "Ir", "Ir", "Ir", "Ir", "Ir", "Ir", "Ir", "Ir", "Ir", "Ir", "Ir", "Ir", "Ir", "Ir", "Ir", "Ir", "Ir", "Ir", "Ir", "Ir", "Ir", "Ir", "Ir", "Ir", "Ir", "Ir", "Ir", "Ir", "Ir", "Ir", "Ir", "Ir", "Ir", "Ir", "Ir", "Ir", "Ir", "Ir"], "positions_A": [[-5.849, -2.911, 18.13], [-4.041, -1.775, 19.357], [-7.489, 0.45, 18.176], [-5.693, 1.348, 19.567], [-4.02, 0.288, 17.9], [-2.28, 1.301, 19.41], [-5.883, 3.423, 18.25], [-3.997, 4.453, 19.395], [-0.4, 0.26, 18.232], [1.279, 1.312, 19.698], [-2.27, 3.34, 17.89], [-0.518, 4.428, 19.318], [-3.988, 6.479, 17.961], [-2.24, 7.471, 19.557], [-0.015, 0.026, 15.901], [-0.891, 4.634, 15.736], [-1.762, 2.071, 15.769], [-2.67, -0.501, 15.78], [-3.549, -3.093, 15.78], [-2.688, 6.675, 15.804], [-3.549, 4.097, 15.765], [-4.453, 1.544, 15.788], [-5.342, -1.014, 15.769], [-6.204, -3.568, 15.856], [-6.214, 3.581, 15.912], [-7.152, 1.011, 15.879], [-7.415, 2.569, 13.589], [-6.526, -2.055, 13.589], [-0.297, 1.541, 13.589], [-1.186, -1.028, 13.589], [-3.856, 5.651, 13.589], [-1.186, 6.165, 13.589], [-2.076, 3.596, 13.589], [-2.966, 1.028, 13.589], [-3.856, -1.541, 13.589], [-4.746, -4.11, 13.589], [-4.746, 3.082, 13.589], [-5.636, 0.514, 13.589], [-5.932, 2.055, 11.374], [-5.042, -2.569, 11.374], [-5.932, -5.138, 11.374], [-1.483, 7.706, 11.374], [-2.373, 5.138, 11.374], [-6.822, -0.514, 11.374], [-0.593, 3.082, 11.374], [-1.483, 0.514, 11.374], [-2.373, -2.055, 11.374], [-5.042, 4.624, 11.374], [-3.263, 2.569, 11.374], [-4.153, 0.0, 11.374], [-4.449, 1.541, 9.164], [-5.339, 6.165, 9.164], [-6.229, 3.596, 9.164], [-7.119, 1.028, 9.164], [-8.009, -1.541, 9.164], [-5.339, -1.028, 9.164], [-6.229, -3.596, 9.164], [-7.119, -6.165, 9.164], [-2.67, 6.679, 9.164], [-3.559, 4.11, 9.164], [-1.78, 2.055, 9.164], [-2.67, -0.514, 9.164], [-2.966, 1.028, 7.0], [-3.856, 5.651, 7.0], [-4.746, 3.082, 7.0], [-5.636, 0.514, 7.0], [-6.526, -2.055, 7.0], [-3.856, -1.541, 7.0], [-4.746, -4.11, 7.0], [-7.415, 2.569, 7.0], [-1.186, 6.165, 7.0], [-2.076, 3.596, 7.0], [-0.297, 1.541, 7.0], [-1.186, -1.028, 7.0]]}, "structure_after_dft": {"cell_A": [[-1.78, 9.248, 0.0], [-7.119, -6.165, 0.0], [0.0, 0.0, 26.698]], "symbols": ["As", "As", "As", "As", "As", "As", "As", "As", "As", "As", "As", "As", "As", "As", "Ir", "Ir", "Ir", "Ir", "Ir", "Ir", "Ir", "Ir", "Ir", "Ir", "Ir", "Ir", "Ir", "Ir", "Ir", "Ir", "Ir", "Ir", "Ir", "Ir", "Ir", "Ir", "Ir", "Ir", "Ir", "Ir", "Ir", "Ir", "Ir", "Ir", "Ir", "Ir", "Ir", "Ir", "Ir", "Ir", "Ir", "Ir", "Ir", "Ir", "Ir", "Ir", "Ir", "Ir", "Ir", "Ir", "Ir", "Ir", "Ir", "Ir", "Ir", "Ir", "Ir", "Ir", "Ir", "Ir", "Ir", "Ir", "Ir", "Ir"], "positions_A": [[-5.607, -2.533, 17.915], [-3.858, -1.543, 19.432], [-7.387, 0.599, 18.214], [-5.589, 1.516, 19.564], [-3.844, 0.462, 17.912], [-2.123, 1.53, 19.33], [-5.733, 3.577, 18.22], [-3.847, 4.662, 19.332], [-0.243, 0.438, 18.217], [1.468, 1.589, 19.566], [-2.085, 3.593, 17.791], [-0.282, 4.586, 19.322], [-3.913, 6.685, 17.913], [-2.121, 7.67, 19.564], [-0.005, 0.029, 15.837], [-0.9, 4.631, 15.758], [-1.766, 2.063, 15.76], [-2.672, -0.496, 15.81], [-3.541, -3.089, 15.811], [-2.679, 6.682, 15.77], [-3.557, 4.096, 15.762], [-4.446, 1.531, 15.769], [-5.351, -1.038, 15.811], [-6.22, -3.589, 15.769], [-6.198, 3.587, 15.84], [-7.14, 1.008, 15.838], [-7.415, 2.569, 13.597], [-6.526, -2.055, 13.597], [-0.297, 1.541, 13.597], [-1.186, -1.028, 13.597], [-3.856, 5.651, 13.597], [-1.186, 6.165, 13.597], [-2.076, 3.596, 13.597], [-2.966, 1.028, 13.597], [-3.856, -1.541, 13.597], [-4.746, -4.11, 13.597], [-4.746, 3.082, 13.597], [-5.636, 0.514, 13.597], [-5.932, 2.055, 11.39], [-5.042, -2.569, 11.39], [-5.932, -5.138, 11.39], [-1.483, 7.706, 11.39], [-2.373, 5.138, 11.39], [-6.822, -0.514, 11.39], [-0.593, 3.082, 11.39], [-1.483, 0.514, 11.39], [-2.373, -2.055, 11.39], [-5.042, 4.624, 11.39], [-3.263, 2.569, 11.39], [-4.153, 0.0, 11.39], [-4.449, 1.541, 9.188], [-5.339, 6.165, 9.188], [-6.229, 3.596, 9.188], [-7.119, 1.028, 9.188], [-8.009, -1.541, 9.188], [-5.339, -1.028, 9.188], [-6.229, -3.596, 9.188], [-7.119, -6.165, 9.188], [-2.67, 6.679, 9.188], [-3.559, 4.11, 9.188], [-1.78, 2.055, 9.188], [-2.67, -0.514, 9.188], [-2.966, 1.028, 7.025], [-3.856, 5.651, 7.025], [-4.746, 3.082, 7.025], [-5.636, 0.514, 7.025], [-6.526, -2.055, 7.025], [-3.856, -1.541, 7.025], [-4.746, -4.11, 7.025], [-7.415, 2.569, 7.025], [-1.186, 6.165, 7.025], [-2.076, 3.596, 7.025], [-0.297, 1.541, 7.025], [-1.186, -1.028, 7.025]]}}], "notes_on_the_results": {"notes": ["the sheet is bound by over 2 J/m², so mixed states probably fill its gap, and the barriers only say where the free sheet's edges would lie"]}, "run_times": ["starting structure from the learned potential PET-MAD, 2 runs (62 to 74 atoms): 45 to 54 s each on 16 vCPUs (AMD EPYC).", "r²SCAN+rVV10 relaxation in our DFT code, 2 runs (62 to 74 atoms): 547 to 976 s each on 16 vCPUs (AMD EPYC).", "r²SCAN+rVV10 single point in our DFT code (62 atoms): 269 s on 16 vCPUs (AMD EPYC).", "r²SCAN+rVV10 single points on the whole and its two parts in our DFT code (62 atoms): 200 s on 16 vCPUs (AMD EPYC).", "r²SCAN+rVV10 single point in our DFT code (74 atoms): 205 s on 60 vCPUs (Intel Xeon).", "r²SCAN+rVV10 single points on the whole and its two parts in our DFT code (74 atoms): 124 s on 16 vCPUs (AMD EPYC)."]}